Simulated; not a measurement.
{"formula": "Sr2P6O17", "space_group": "P2_1", "property": "surface energy and band edges", "of": {"face": "(0 1 0)", "terminations": ["half a plane of O, with O at 0.32 Å, O at 0.69 Å and O at 0.81 Å beneath it as cut", "half a plane of O, with PO at 1.42 Å beneath it as cut"]}, "method": {"name": "r²SCAN on a slab", "program": "dft"}, "notes": ["The cut leaves half of one plane on each side, and a face that ends in a whole plane can have very different values.", "The cut breaks 7.0 Sr–O (2.58 to 3.03 Å) and 2.0 P–O (1.58 to 1.65 Å) bonds per nm², for the two new faces together.", "The slab's two sides differ, so its energy and stress are their means, and any pair of numbers is in the order of the terminations.", "The slab is bare and stoichiometric. A learned potential (PET-OMat) chose its cut and starting positions, from which r²SCAN relaxed it, with its middle held.", "The remaining notes are on the crystal's structure and ground state.", "The gap in r²SCAN is typically 20 to 30% too narrow, by our tests."], "caution": "Some of these results are doubtful; see the notes after them.", "structure": {"cell": {"a": 7.189, "b": 13.318, "c": 7.204, "beta": 105.33}, "sites": [["Sr", "2a", 0.19, 0, 0.3784], ["Sr", "2a", 0.2155, 0.7143, 0.6716], ["P", "2a", 0.0134, 0.7799, 0.1016], ["P", "2a", 0.2425, 0.4595, 0.0228], ["P", "2a", 0.2592, 0.4911, 0.4466], ["P", "2a", 0.318, 0.2695, 0.4985], ["P", "2a", 0.3243, 0.9666, 0.8817], ["P", "2a", 0.34, 0.1811, 0.8839], ["O", "2a", 0.079, 0.8212, 0.3], ["O", "2a", 0.0946, 0.552, 0.4727], ["O", "2a", 0.1238, 0.1846, 0.8908], ["O", "2a", 0.1443, 0.5239, 0.8617], ["O", "2a", 0.1464, 0.7505, 0.9882], ["O", "2a", 0.1521, 0.3537, 0.031], ["O", "2a", 0.1693, 0.1924, 0.4134], ["O", "2a", 0.2064, 0.3754, 0.4618], ["O", "2a", 0.2269, 0.979, 0.0359], ["O", "2a", 0.2553, 0.5065, 0.2223], ["O", "2a", 0.2469, 0.9033, 0.7091], ["O", "2a", 0.3517, 0.076, 0.7856], ["O", "2a", 0.3634, 0.2614, 0.7338], ["O", "2a", 0.4564, 0.5155, 0.5623], ["O", "2a", 0.455, 0.435, 0.0198], ["O", "2a", 0.479, 0.1921, 0.0709], ["O", "2a", 0.4942, 0.7748, 0.5459]], "relaxed_in": "r²SCAN", "starting_structure": "a measured one from the Crystallography Open Database", "slab": {"atoms": 200, "thickness_A": 26.6, "surface_cell": {"a": 7.2, "b": 14.28, "gamma": 103.8}}}, "values": {"mean_surface_energy_J_per_m2": null, "ionisation_energy_eV": null, "electron_affinity_eV": null}, "ground_state": {"method": "r²SCAN", "program": "dft", "energy_above_hull_meV_per_atom": 0, "magnetic_order": "none"}, "notes_on_the_results": {"notes": ["More than 3.5 Å below the face, neighbouring atoms move 0.8 Å against each other as the slab relaxes, so it may no longer be a piece of this crystal. So its figures are unreliable, and none is given as a value."], "on_the_method": {"known_error": "None applies, since it gives no value."}}, "run_times": {"this_property": ["The learned potential PET-OMat, first guess at the structure, which DFT may not use (50 atoms): 19 s on 4 vCPUs (AMD EPYC).", "The learned potential PET-OMat, screening and relaxations of candidate slabs, 4 runs: from 5.6 min (at most 128 atoms, 1 face) to 14 min (at most 200 atoms, 7 faces) on 16 vCPUs, summing to 39 min.", "r²SCAN relaxation in a fixed cell, 7 runs (cell with vacuum): from 85 s (100 atoms, 6 k-points, 8 steps) to 23 min (200 atoms, 15 k-points, 17 steps) on 16 vCPUs (AMD EPYC), summing to 40 min.", "r²SCAN single point, 17 runs: from 16 s (50 atoms, 18 k-points) to 14 min (200 atoms, 32 k-points, cell with vacuum) on 16 vCPUs (AMD EPYC), summing to 52 min.", "r²SCAN single point with band energies, 3 runs (cell with vacuum): from 3.1 min (150 atoms, 6 k-points, bands at 14 k-points) to 17 min (200 atoms, 32 k-points, bands at 17 k-points) on 16 vCPUs, summing to 24 min.", "r²SCAN single point with band energies, 2 runs (50 atoms, 12 k-points, bands at 1 k-point): 37 to 38 s each on 4 vCPUs (AMD EPYC).", "HSE06 single point with band energies (50 atoms, 12 k-points, bands at 1 k-point): 36 s on 32 vCPUs (AMD EPYC).", "HSE06 single point (100 atoms, 2 k-points, cell with vacuum): 96 s on 16 vCPUs (AMD EPYC).", "Together these used 42 vCPU-hours.", "These runs were for 4 cuts of its faces together."]}}